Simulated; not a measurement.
{"formula": "LiSbF6", "space_group": "R-3", "property": "point defect", "of": {"defect": "interstitial Li"}, "method": {"name": "r²SCAN supercell at one k-point, searched from several starting structures in PBEsol, corrected for its size, and set against HSE06's band edges", "program": "VASP 6.6.1, with our DFT code for the band edges and the permittivity, and pydefect 0.10.1 for the correction"}, "notes": ["Charges from +1 to −1 were calculated, in a supercell of 64 atoms whose images lie 10.2 Å apart. There, at one mean-value k-point, away from Γ, VASP relaxed seven defect structures with PBEsol, and then, with r²SCAN, the best at each charge that the defect held. A relaxation stops, often at its first step in the second functional, once it is predicted to gain under 4 meV more in the first or 8 meV in the second, and that gain is counted. One that runs out of steps may have up to 50 meV left. The size correction (after Kumagai and Oba) uses a static permittivity of 4.7 to 5.2 by axis.", "Only its likeliest places were calculated, so a lower one may have been missed. Only the nearest neighbours are listed, so longer bonds may be left out. HSE06 often makes so wide a gap too narrow, by a few tenths of an eV or, in the widest, by over 2 eV, so levels may lie further from one edge or both than is given, and one just inside the true gap may be missed. The edges' error also passes into the formation energies of charged states, and of those with a shallow or localised carrier.", "The remaining notes are on the crystal's structure and ground state.", "The gap of a halide in r²SCAN is typically 25 to 35% too narrow, by our tests."], "caution": "Some of these results are doubtful; see the notes after them.", "values": {"host_band_gap_eV": 7.76, "stable_charges": [1, 0], "further_charges_may_be_stable": true, "transition_levels": [{"charges": "+1/0", "above_valence_band_eV": 6.47, "below_conduction_band_eV": 1.29}], "formation_energy_with_fermi_level_at_valence_band_top_eV": {"+1": -4.74, "0": 1.73}, "formation_energy_with_fermi_level_in_mid_gap_eV": -0.86, "growth_for_these_energies": {"favours_the_defect": "most", "chemical_potentials_from_elements_at_0_K_eV": {"Li": -3.53}, "in_equilibrium_with": ["solid LiF from the Materials Project", "solid LiSbF₄ from the Materials Project"]}, "opposite_growth": {"chemical_potentials_from_elements_at_0_K_eV": {"Li": -6.46}, "in_equilibrium_with": ["F₂ gas at 1000 K and 1 bar", "solid SbF₅ (structure by analogy)"], "adds_to_formation_energy_eV": 2.92}, "unpaired_electrons": {"+1": 0, "0": 1}, "capture_of_a_carrier": {"charge_before": 0, "captures": "hole", "zero_phonon_line_eV": 6.48, "relaxation_energy_eV": 2.01, "mean_phonon_energy_meV": 62, "huang_rhys_factor": 32.4, "classical_barrier_to_nonradiative_capture_eV": 2.47, "emission_peak_if_radiative_eV": 4.46, "emission_width_at_300_K_eV": 0.91}}, "structure": {"cell": {"a": 5.09, "c": 13.609}, "sites": [["Li", "3a", 0, 0, 0], ["Sb", "3b", 0, 0, 0.5], ["F", "18f", 0.0113, 0.3856, 0.2471]], "relaxed_in": "r²SCAN", "starting_structure": "a calculated one from the Materials Project"}, "ground_state": {"method": "r²SCAN", "program": "our DFT code", "energy_above_hull_meV_per_atom": 0, "magnetic_order": "none"}, "notes_on_the_results": {"notes": ["Aligned by the mean electrostatic potential, HSE06's valence-band top lies 1.16 eV below r²SCAN's, and its conduction-band bottom 0.48 eV above r²SCAN's, whose gap is 6.12 eV with the supercell's settings. These values leave out spin–orbit coupling, which hardly changes the ground state's gap. Unless it is said below, a deep level stays put while those edges move, so its depth changes by that edge's shift.", "At a charge of +1, it has 6 F at 1.94 to 2.25 Å. At a charge of 0, with one unpaired electron and 36% of the atoms' spin on one Sb, it has 6 F at 2.02 Å. At a charge of −1, it has 6 F at 1.91 to 2.08 Å.", "From its element at 0 K, whatever else that would form, it costs 3.53 eV less.", "At a charge of 0 the defect can capture a hole from the valence-band top, which frees 6.48 eV. The atoms then move, by 2.4 amu^½ Å in mass-weighted distance, and give 2.01 eV to phonons, so the emission peaks at 4.46 eV. Of that relaxation, 0.48 eV is the correction for the cell's size, mostly for the ions' polarisation beyond it. The motion and its forces are only those within the cell. By the forces that set off that motion, the phonons' mean energy is 62 meV, and so the Huang–Rhys factor is 32. That makes the band 0.83 eV wide at half its height in the cold, and 0.91 eV at 300 K. The two states' parabolas cross 2.5 eV up, which is the classical barrier to capture without light. Any error in HSE06's gap passes into these energies. Stiff modes rule the phonons' mean energy, so the Huang–Rhys factor is a lower bound. The hole is taken from its band's edge, though by this method it first traps itself in this crystal, by 1.75 eV, which would lower the zero-phonon line by as much. In our tests in GaN, this method's emission peaks were 0.15 to 0.9 eV too low.", "At a charge of −1 the defect has more electrons than its kind usually holds. The extra electrons may be trapped on the host's atoms beside it, and no run shows whether they would be lower if trapped far away.", "A charge more negative than 0 would be unusual for this defect, and isn't counted. Whether a charge more negative than 0 is stable isn't known, since that turns on an energy that this method can't give.", "These numbers aren't settled, and are only for information. With the Fermi level at the valence-band top, the formation energy came out at 8.51 eV at a charge of −1. Counted from the valence-band top, the runs put the level (0/−1) at 6.78 eV.", "F₂ is taken as no richer than at 1000 K and 1 bar, and all else is at 0 K. With the Fermi level less than 4.74 eV above the valence-band top its energy is below zero, so it would form until it had pushed the Fermi level back.", "The remaining notes are on the crystal's structure and ground state.", "Learned potentials relaxed some other structures of this formula and put them higher, and DFT didn't calculate them, so one may still be lower."], "on_the_method": {"known_error": "This sort of defect wasn't checked systematically, but donors' levels deeper than 0.1 eV were 0.4 eV from measured ones on average, and anion vacancies' 0.6 eV; formation energies were 0.5 eV off for Schottky and Frenkel pairs, nearly all in halides, and a like calculation of neutral oxygen vacancies was 0.8 eV off."}}, "run_times": {"this_property": ["Our DFT code, r²SCAN single point (8 atoms, 98 k-points): 5 s on 4 vCPUs (AMD EPYC).", "Our DFT code, HSE06 single point with band energies (8 atoms, 4×4×4 k-mesh, bands at 1 k-point): 11 s on 16 vCPUs (AMD EPYC).", "Our DFT code, r²SCAN single point with band energies (8 atoms, 6×6×6 k-mesh, bands at 4 k-points): 4 s on 4 vCPUs (AMD EPYC).", "Our DFT code, r²SCAN DFPT Γ-point phonons, permittivity and Born charges with their ground state (8 atoms, 98 k-points, further k-points of its own for the field's response): 11 s on 16 vCPUs (AMD EPYC).", "pydefect, finite-size charge corrections, 9 runs: 2 to 3 s each on 4 vCPUs (AMD EPYC), summing to 22 s.", "Its runs, timed or not, include those on the perfect crystal, and any on an element, but not those behind its hull of competing phases."]}}